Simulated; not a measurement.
{"reaction": "[Pb(NH2)2]2 → 2 Pb(NH2)2", "what": "Splitting the dimer of diamidolead, in the gas", "ligands": {"NH2": "amido"}, "about": "Each species is calculated as one uncharged molecule in vacuum, in its lowest form found, whatever its form in a real solid, liquid or vapour. Molecules are chosen to fill series, and some have never been made.", "series": ["Splitting the dimer of M(NH2)2, in the gas", "Splitting the dimer of PbZ2, in the gas"], "method": {"program": "The DFT code, in Gaussian basis sets, with all electrons and scalar relativity (X2C).", "structures": "Shapes, conformers and spins were searched with the learned potential OrbMol-v2. The lowest few of each spin were then relaxed in PBE0-D3(BJ), which also gave the harmonic vibrations. That used x2c-TZVPPall on C and H, and the energies' basis on other atoms.", "energies": "Single points on those structures, each with a search for lower electronic states, in x2c-TZVPPall (quadruple zeta from K on) with added diffuse functions, and with no counterpoise correction. Open shells are unrestricted, and so is a singlet where that lowers it. Each species has the spin that is lowest in ωB97M-V, which is the main method. ωB97M(2) is a double hybrid.", "CCSD(T)": "On restricted Hartree–Fock orbitals, in x2c-TZVPPall, plus MP2's change on going to x2c-QZVPPall with added diffuse functions. Hf to Hg instead have cc-pwCVTZ-PP and cc-pwCVQZ-PP, with core potentials. The valence is correlated, with any shells just under it, and the rest is frozen. It isn't extrapolated to a complete basis.", "thermal_terms": "An ideal gas at 1 bar, of rigid rotors with PBE0-D3(BJ)'s unscaled harmonic vibrations. The entropy of modes under about 100 cm⁻¹ is damped by Grimme's formula. Only one conformer counts, so entropies and free energies of floppy molecules are rough. All the methods share these terms, and the spin–orbit shift.", "charges_and_bond_orders": "Intrinsic charges and spin populations come from the DFT code's own form of intrinsic atomic orbitals, and bond orders are Wiberg–Mayer indices in similar orbitals.", "spin_orbit_coupling": "Its shift is that of self-consistent two-component PBE0, in a triple-zeta basis with spin–orbit core potentials on heavy atoms. A light degenerate radical has its first-order lowering instead, and a free F, Cl or Br atom has its hydride's shift plus that lowering (an atom's from the DFT code's built-in PBE atom)."}, "check_against_measurements": "This reaction counts as unchecked, as the check had too few cases like it. On 20 measured enthalpies of splitting dimers (halides of Li, Na, K, Al, Ga, In, Sn and Fe, and Al2Me6), ωB97M-V is off by a mean of 5 kJ/mol (3.1%), and passes the marks that were set beforehand.", "check_of_the_search": "Of 139 random reactions that were searched again, with 2.5 times the effort and other random starts, 0 of 263 species and 2 of 32 saddles came out over 4 kJ/mol lower. The largest fall in a barrier was 41 kJ/mol (13%). The reaction enthalpies moved by a mean of 0.1 kJ/mol (0.04%). That leaves out 1 whose repeat hadn't ended.", "products_less_reactants": {"enthalpy_at_298_K_kJ_per_mol": {"ωB97M-V": 147.0, "PBE0-D3(BJ)": 150.1, "r²SCAN-D4": 152.4, "ωB97M(2)": 150.2, "CCSD(T)": 154.3}, "agreement": "The 5 values agree on its sign. They span 7 kJ/mol, or 5% of ωB97M-V's.", "its_parts_kJ_per_mol": {"ωB97M-V electronic energy": 160.1, "spin–orbit shift": -2.3, "PBE0-D3(BJ) zero-point energy": -15.0, "heating to 298 K": 4.2}, "PBE0-D3(BJ)_entropy_at_298_K_J_per_mol_K": 196, "ωB97M-V_Gibbs_energy_at_1_bar_kJ_per_mol": {"298 K": 89, "500 K": 47, "700 K": 5}, "D3(BJ)_dispersion's_part_of_PBE0's_value_kJ_per_mol": 19.0}, "ceilings_on_the_rate": {"method": "A rough ceiling, as no path was searched: the equilibrium constant, times the rate at which the two products would rejoin if every collision of hard spheres 5 Å across did so, and at most kT/h. A barrier to rejoining, a change of spin or the need to line up makes the real rate lower, perhaps by powers of ten. It's the forward rate alone, in the high-pressure limit, so a small molecule at a reactor's pressure can be far slower, and a surface far faster. The rates aren't checked against measurements, and an error of 10 kJ/mol changes one 8-fold at 300 °C. The methods share their entropies, whose error can be tenfold too, and isn't in the spread.", "200 °C": {"log10_of_the_rate_per_s": {"ωB97M-V": 3.5, "PBE0-D3(BJ)": 3.1, "r²SCAN-D4": 2.9, "ωB97M(2)": 3.1, "CCSD(T)": 2.6}, "spread_across_methods_in_powers_of_ten": 0.8, "in_ωB97M-V": {"set_by": "the products' parting", "ΔH_kJ_per_mol": 147, "log10_of_the_prefactor_of_exp(−ΔH/RT)_per_s": 19.7}}, "300 °C": {"log10_of_the_rate_per_s": {"ωB97M-V": 6.3, "PBE0-D3(BJ)": 6.0, "r²SCAN-D4": 5.8, "ωB97M(2)": 6.0, "CCSD(T)": 5.7}, "spread_across_methods_in_powers_of_ten": 0.7, "in_ωB97M-V": {"set_by": "the products' parting", "ΔH_kJ_per_mol": 146, "log10_of_the_prefactor_of_exp(−ΔH/RT)_per_s": 19.6}}, "400 °C": {"log10_of_the_rate_per_s": {"ωB97M-V": 8.3, "PBE0-D3(BJ)": 8.1, "r²SCAN-D4": 7.9, "ωB97M(2)": 8.1, "CCSD(T)": 7.8}, "spread_across_methods_in_powers_of_ten": 0.6, "in_ωB97M-V": {"set_by": "the products' parting", "ΔH_kJ_per_mol": 145, "log10_of_the_prefactor_of_exp(−ΔH/RT)_per_s": 19.6}}}, "species": [{"species": "[Pb(NH2)2]2", "name": "diamidolead dimer", "formula": "H8N4Pb2", "spin": "singlet", "starts_relaxed": {"by the learned potential": 64, "by DFT, until clearly higher": 5}, "in_PBE0-D3(BJ)": {"bonds_to_the_centre": [{"ligand": "NH2", "count": 2, "distances_Å": {"Pb–N": 2.174}, "bond_order": 0.89, "relaxed_force_constant_N_per_m": 149, "ligand's_intrinsic_charge_e": -0.42}, {"ligand": "NH2", "count": 2, "binds": "bridging", "distances_Å": {"Pb–N": [2.337, 2.347]}, "sum_of_those_bonds'_orders": 1.14, "ligand's_intrinsic_charge_e": -0.3}], "angles_degrees": {"N–Pb–N": [78, 86, 91]}, "distance_between_the_centres_Å": 3.641, "bond_order_between_the_centres": 0.04, "centre's_charge_e": {"intrinsic": 0.72, "Bader": 1.05}, "dipole_moment_D": 2.34, "highest_filled_level_eV": -5.88, "orbital_gap_eV": 4.9, "zero_point_energy_kJ_per_mol": 268.1, "entropy_at_298_K_J_per_mol_K": 450, "strongest_harmonic_infrared_bands_[cm⁻¹,km/mol]": [[371, 171], [481, 119], [514, 59], [758, 123], [1538, 96]], "atoms_Å": "Pb 0.000 0.000 0.000; N -0.740 -1.768 -1.027; H -0.136 -2.578 -0.935; H -0.892 -1.624 -2.018; N 1.726 -1.244 0.966; H 2.562 -0.712 1.182; H 2.010 -2.005 0.356; Pb 0.641 -2.257 2.784; N 0.114 -3.838 1.388; H -0.718 -3.641 0.841; H -0.031 -4.736 1.832; N -1.036 -0.882 1.912; H -1.817 -1.435 1.571; H -1.416 -0.208 2.567"}}, {"species": "Pb(NH2)2", "name": "diamidolead", "formula": "H4N2Pb", "spin": "singlet", "spins_tried": ["singlet", "triplet"], "starts_relaxed": {"by the learned potential": 38, "by DFT, until clearly higher": 6}, "in_PBE0-D3(BJ)": {"bonds_to_the_centre": [{"ligand": "NH2", "count": 2, "distances_Å": {"Pb–N": 2.12}, "bond_order": 1.02, "relaxed_force_constant_N_per_m": 211, "ligand's_intrinsic_charge_e": -0.38}], "angles_degrees": {"N–Pb–N": [93]}, "centre's_charge_e": {"intrinsic": 0.76, "Bader": 1.06}, "dipole_moment_D": 0.78, "highest_filled_level_eV": -6.38, "orbital_gap_eV": 5.0, "zero_point_energy_kJ_per_mol": 126.6, "entropy_at_298_K_J_per_mol_K": 323, "strongest_harmonic_infrared_bands_[cm⁻¹,km/mol]": [[216, 316], [525, 125], [544, 71], [676, 27], [3687, 20]], "atoms_Å": "Pb 0.000 0.000 0.000; N -0.811 -0.553 -1.879; H -0.247 -0.586 -2.714; H -1.624 -1.142 -1.981; N -1.684 -0.733 1.059; H -2.546 -1.009 0.611; H -1.851 -0.497 2.025"}}], "notes_on_the_results": {"remarks": ["The dimer is bridged by 2 NH2."]}, "run_times": ["search over shapes, conformers and spins, with the learned potential OrbMol-v2, 2 runs (7 to 14 atoms): 49 to 167 s each on 4 vCPUs (AMD EPYC).", "PBE0-D3(BJ) relaxations and vibrations, in the DFT code (14 atoms): 1,336 s on 8 vCPUs (AMD EPYC).", "single points in four functionals, with PBE0's charges and bond orders, in the DFT code (14 atoms): 202 s on 8 vCPUs (Intel Xeon).", "PBE0-D3(BJ) relaxations and vibrations, in the DFT code (7 atoms): 653 s on 4 vCPUs (AMD EPYC).", "single points in four functionals, with PBE0's charges and bond orders, in the DFT code (7 atoms): 87 s on 4 vCPUs (AMD EPYC).", "PBE0 single points without and with spin–orbit coupling, in the DFT code (14 atoms): 15 s on 8 vCPUs (AMD EPYC).", "CCSD(T) in a triple-zeta basis, and MP2 in a quadruple-zeta one, in the DFT code (14 atoms): 69 s on 32 vCPUs (AMD EPYC).", "PBE0 single points without and with spin–orbit coupling, in the DFT code (7 atoms): 8 s on 4 vCPUs (AMD EPYC).", "CCSD(T) in a triple-zeta basis, and MP2 in a quadruple-zeta one, in the DFT code (7 atoms): 23 s on 8 vCPUs (AMD EPYC)."]}